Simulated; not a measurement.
{"formula": "HgGa4As4S", "space_group": "R3m", "property": "large polarons", "method": {"name": "r²SCAN, by Fröhlich's model and Feynman's solution of it, from the band masses, the Born charges and the vibrations at Γ", "program": "dft", "known_error": "In our tests on six simple semiconductors and halides, the electrons' coupling lay within 20% of the value that follows from measurements in five (listed by Devreese, arXiv:cond-mat/0004497) and was half of it in CuCl (whose measured phonon we took from memory), and holes, edges of d or f bands and compounds of Pb, Bi or Po weren't tested."}, "notes": ["Spin–orbit coupling is left out. Where the edge is made of the p, d or f levels of Hg or As, it can change a mass severalfold, and the other values change with the mass.", "Masses are in electron masses, at the polar phonons' energy from each band edge, and α is the Fröhlich coupling. The model leaves out short-range forces, which can trap a carrier whatever its α."], "caution": "Some of these results are doubtful; see the notes after them.", "structure": {"cell": {"a": 4.024, "c": 49.834}, "sites": [["Hg", "3a", 0, 0, 0], ["Ga", "3a", 0, 0, 0.1982], ["Ga", "3a", 0, 0, 0.4004], ["Ga", "3a", 0, 0, 0.5968], ["Ga", "3a", 0, 0, 0.7993], ["As", "3a", 0, 0, 0.0511], ["As", "3a", 0, 0, 0.2475], ["As", "3a", 0, 0, 0.4497], ["As", "3a", 0, 0, 0.8486], ["S", "3a", 0, 0, 0.6426]], "relaxed_in": "r²SCAN", "starting_structure": "a calculated one, made by putting other elements into a structure from the Materials Project or the Crystallography Open Database and relaxing it with the learned potential PET-OMat"}, "values": {"electron_frohlich_coupling": null, "electron_polaron_binding_meV": null, "electron_polaron_mass_m_e": null, "hole_frohlich_coupling": null, "hole_polaron_binding_meV": null, "hole_polaron_mass_m_e": null, "mean_longitudinal_polar_phonon_meV": null}, "ground_state": {"method": "r²SCAN", "program": "dft", "energy_above_hull_meV_per_atom": 13, "magnetic_order": "none"}, "notes_on_the_results": {"notes": ["A polar vibration is so soft that the coupling depends on small errors in the forces. The lowest polar one lies at 26 cm⁻¹, and its kinetic energy is 68% Hg, 15% As and 14% Ga. Adding (2.5 meV)² to the square of each vibration's energy changes the coupling by more than our limit of 8%.", "ε∞ is 11.24 and ε₀ is 15.1, and 1/ε∞ − 1/ε₀, as a mean over directions, is 0.0226. The longitudinal polar modes that screen most lie between 3 and 45 meV. One mean stands for them only roughly. Of all this, only ε∞ counts as a value.", "Electrons, at Γ: the conductivity mass is 0.051, and α uses ⟨√m⟩² = 0.051. Summed over the polar modes, α is 0.14, and with a mean phonon of 22 meV the length √(ħ/2mω) is 58.6 Å. The polaron is bound by 3.1 meV, and its mass is 0.053. None of these numbers for the electrons counts as a value, since they rest on that soft vibration.", "Holes, at Γ: the conductivity mass is 0.34, and α uses ⟨√m⟩² = 0.33, over 2 bands. Summed over the polar modes, α is 0.35, and with a mean phonon of 22 meV the length √(ħ/2mω) is 22.9 Å. The polaron is bound by 7.7 meV, and its mass is 0.36. With the band's anisotropy, the coupling is taken to add to the polaron's mass as α = 0.39 would in a round band. By direction and band, the masses run from about 0.043 to 1.9 or more, so one mass stands for them only roughly. None of these numbers for the holes counts as a value, since they rest on that soft vibration.", "With so narrow a calculated gap, ε∞ and a light band's mass can be far off, and the polarons' values with them.", "The remaining notes are on the crystal's structure and ground state.", "Without spin–orbit coupling, a narrow gap in r²SCAN of a compound of Sb, Te, Hg or Tl can be too wide as well as too narrow."]}, "run_times": {"this_property": ["r²SCAN DFPT Γ-point phonons, permittivity and Born charges with their ground state (10 atoms, 196 k-points, 196-point k-mesh for the density and further k-points of its own for the field's response): 2.8 min on 16 vCPUs (AMD EPYC).", "r²SCAN single point with band energies (10 atoms, 121 k-points, bands at 56 k-points): 25 s on 4 vCPUs (AMD EPYC).", "Together these used 47 vCPU-minutes."]}}